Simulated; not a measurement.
{"formula": "Cs4RbNaAs2", "space_group": "P-6m2", "property": "spin–orbit splittings at the band edges", "method": {"name": "r²SCAN with spin–orbit coupling", "program": "dft", "known_error": "In our tests on 11 semiconductors with no atom heavier than tellurium, r²SCAN's split-off energies were typically 5% under the measured ones (in Carrier and Wei, arXiv:cond-mat/0403409), while its gaps are usually too narrow, and its spin splittings have had only one test against measurement (Sakano et al., arXiv:1205.3005)."}, "notes": ["The bands, and so the gap, were made self-consistent with spin–orbit coupling, with no atom moved."], "caution": "The crystal's structure or ground state is in some doubt; see the notes after the results.", "values": {"r²SCAN_gap_without_the_coupling_eV": 0.21, "r²SCAN_gap_with_the_coupling_eV": 0.17, "valence_top_at": "H", "conduction_bottom_at": "Γ", "valence_spin_splitting_meV": 74, "conduction_spin_splitting_meV": 0, "conduction_spin_splitting_coefficient_α_eV_Å": "under 0.05"}, "structure": {"cell": {"a": 5.803, "c": 11.505}, "sites": [["Cs", "2g", 0, 0, 0.3356], ["Cs", "2h", "1/3", "2/3", 0.165], ["Rb", "1e", "2/3", "1/3", 0], ["Na", "1f", "2/3", "1/3", 0.5], ["As", "1a", 0, 0, 0], ["As", "1d", "1/3", "2/3", 0.5]], "relaxed_in": "r²SCAN+rVV10", "starting_structure": "a calculated one from the Open Quantum Materials Database"}, "ground_state": {"method": "r²SCAN+rVV10", "program": "dft", "energy_above_hull_meV_per_atom": 22, "magnetic_order": "none"}, "notes_on_the_results": {"notes": ["Without the coupling, neither edge is a threefold level that lies clear of the other bands, so no split-off energy is given.", "Spins at the valence edge: the band's two branches lie 74 meV apart, with their spins along [0 0 1]. The edge is a valley away from the k-points at which time reversal makes them meet, so it has no linear coefficient. Of such points the band comes nearest to the edge at M, 61 meV lower, near which its branches part by 2αk, with α of 0.12 eV Å along [0 1 0] and next to nothing across it.", "Spins at the conduction edge: the band's two branches lie within 1 meV of each other. Near Γ they have no splitting that is linear in k, or one with a coefficient under 0.05 eV Å.", "The remaining notes are on the crystal's structure and ground state.", "In r²SCAN+rVV10, a gap as narrow as this crystal's is often half the real one, or less."]}, "run_times": {"this_property": ["r²SCAN single point, 2 runs (8 atoms): 16 s (32 k-points) and 27 s (196 k-points) on 4 vCPUs (Intel Xeon).", "r²SCAN single point with band energies, 2 runs (8 atoms, 81 k-points): 21 s (bands at 12 k-points) and 42 s (bands at 57 k-points) on 4 vCPUs (Intel Xeon).", "r²SCAN+SOC single point with band energies (8 atoms, 75 k-points, with a search for the band edges over many further k-points): 19 s on 16 vCPUs (Intel Xeon).", "Together these used 12 vCPU-minutes."]}}